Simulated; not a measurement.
{"formula": "Li2B4O7", "space_group": "I4_1cd", "property": "the elastic constants, and the bulk, shear and Young's moduli", "method": {"name": "small strains, starting from the crystal as relaxed in rev-vdW-DF2", "program": "VASP 6.6.1", "run_in": "rev-vdW-DF2", "as_run": ["VASP strained the relaxed crystal, in rev-vdW-DF2."], "by_quantity": ["bulk modulus: rev-vdW-DF2, Hill's mean"], "in_general": "The cell is strained slightly along each independent direction, its atoms are relaxed, and the elastic constants are read from the stresses, in the ground state's own method and magnetic order. The moduli are Hill's means for a dense polycrystal at 0 K. They say how a perfect crystal gives at first, and nothing of when it yields or breaks. Our DFT code, VASP or ABINIT gives the forces and stresses, and our own scripts fit the constants to them. Outside our DFT code they also relax the atoms, and they correct VASP's stress for its cutoff."}, "notes": ["VASP strained the relaxed crystal, in rev-vdW-DF2."], "structure": {"cell": {"a": 9.476, "c": 10.407}, "sites": [["Li", "16b", 0.1531, 0.1687, 0], ["B", "16b", 0.0538, 0.1124, 0.7371], ["B", "16b", 0.0873, 0.3319, 0.6061], ["O", "8a", 0, 0, 0.1559], ["O", "16b", 0.0565, 0.3428, 0.086], ["O", "16b", 0.0668, 0.1788, 0.3111], ["O", "16b", 0.1391, 0.2185, 0.6713]], "relaxed_in": "rev-vdW-DF2", "starting_structure": "a measured one from the Crystallography Open Database"}, "values": {"bulk_modulus_in_GPa": 40, "shear_modulus_in_GPa": 44, "Young's_modulus_in_GPa": 96}, "notes_on_the_results": {"notes": ["Elastic constants in GPa (atoms relaxed under strains of about 1%, x along a and y in the plane of a and b): C₁₁ = 128, C₁₂ = −4.2, C₁₃ = 23.3, C₃₃ = 43.4, C₄₄ = 53.9, C₆₆ = 54.2.", "A polycrystal, by Hill's mean: bulk modulus 39.5 GPa, shear modulus 43.9 GPa, Young's modulus 96.1 GPa, Poisson's ratio 0.09."]}, "run_times": {"this_calculation": ["The learned potential PET-OMat, finite-difference Hessian to precondition DFT's relaxation, 5 runs (52 atoms): 16 to 23 s each on 4 vCPUs (AMD EPYC), summing to 95 s.", "VASP, rev-vdW-DF2 relaxation in a fixed cell for the elastic constants, 5 runs (52 atoms, 45 k-points): from 4.8 min (2 steps) to 13 min (4 steps) on 32 vCPUs, summing to 43 min.", "Together these used 23 vCPU-hours."]}}